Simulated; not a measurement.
{"material": "amorphous SiO₂/largely crystalline HfO₂ with an oxide layer of 50% Be and 50% V, at 10.9×10¹⁴ cations/cm²", "family": "thinner and thicker dipole layers between amorphous silica and largely crystalline hafnia", "design": {"dopant": "V", "codopant": "Be", "share": 50, "cations": 12}, "added_cations_1e14_per_cm2": {"Be": 5.44, "V": 5.44}, "method": "Learned potentials made this structure. NEP89 quenched the two films, and PET-MAD relaxed them, and then, with every mass set to 25 u, melted the middle of the stack at 5000 K, held it at 3200 K for 4.5 ps, cooled it to 1400 K in 9 ps and then to 100 K, and relaxed it. r²SCAN at 500 eV (PAW, Γ point, dipole correction) then relaxed it for up to 12 steps, towards 0.12 eV/Å. Atoms tagged 0 stayed where the potentials put them, and those tagged 2 moved as one body. The undoped stacks' and crystalline oxides' values were calculated beforehand in the DFT code, with the same PAW files. A threshold shift is the vacuum step of a blank, which is the same stack with a layer of HfO₂, less this stack's. The blank's layer has as many cations as this one. What HSE06 adds to the blank is taken from a blank with eight. No cell was tested for whether bonds still join the silica to the hafnia.", "check_against_measurements": "At this dose the method failed its check. With La, Al and Y, mean shifts from the blank were 0.37 V off, where predicting no shift gives 0.29, though the three came out in the measured order. From the stack with no layer, which wasn't the check's zero, they were 0.20 V off. The measured values were interpolated or scaled from other doses, and the other elements and quantities are unchecked at this one. No measured shift was compared for Be. No measured shift was compared for V.", "limits": "There is no silicon channel, gate metal or fixed charge, and the layer was put at the interface by hand. The potentials have no explicit long-range electrostatics. PET-MAD's energies favour large dipoles more than r²SCAN's do, so it probably exaggerates differences between layers. The slab's free faces can set its gap. The melt's height is fixed by an assumed volume for each oxide, which the added thickness mostly repeats.", "note": "This is one small glass. Its step scatters from glass to glass by 0.6 to 1.2 V, depending on the layer, so only the mean of many is a prediction. A state's shares are as the DFT code divides it among the atoms, and another division would give other shares.", "zero_of_the_shifts": "The blank only adds HfO₂ to HfO₂, which should shift nothing, yet its vacuum step lies 0.41 ± 0.05 V from that of the stack with no layer, for an unknown cause. So the zero of these shifts is unsure by about that much, and those from the blank were mostly more negative than the measured ones. This layer's mean shift is negative from the blank and positive from the stack with no layer, so the calculation doesn't show which way it moves a threshold.", "threshold_shift_of_all_cells_V": {"mean": -0.042, "standard_error": 0.078, "cells": 124, "mean_from_the_stack_with_no_layer": 0.357}, "r2SCAN": {"vacuum_step_hafnia_less_silica_eV": -2.192, "slab_gap_eV": 2.271, "highest_filled_state_shares": {"O": 0.94, "Si": 0.04, "Hf": 0.0, "Be": 0.02, "V": 0.01}, "lowest_empty_state_shares": {"O": 0.25, "Si": 0.0, "Hf": 0.03, "Be": 0.01, "V": 0.71}, "threshold_shift_V": 0.444, "largest_force_left_eV_per_angstrom": 0.075, "dopants": {"Be": {"effective_coordination_number": 3.16, "oxygen_bond_angstrom": 1.579, "share_of_its_oxygens_on_Si": 0.21, "share_of_its_oxygens_on_Hf": 0.47}, "V": {"effective_coordination_number": 4.09, "oxygen_bond_angstrom": 1.729, "share_of_its_oxygens_on_Si": 0.0, "share_of_its_oxygens_on_Hf": 0.62}}, "Si_O_Si_bridges": 46, "oxygens_on_one_Si": 4, "O_O_bonds": 0}, "structure_from_the_learned_potentials": {"cell_angstrom": [10.5, 10.5, 30.0], "elements": "O Si O O O Si Si Si Si O O Si O O O O Si O O O O O O Si O Si O O O O O Si O O O O Si O O Si O O Si O Si Si O O O Si Si Si Si O Si Si O Si O O O Si Si O O O O O O O O O O Hf O O O Hf Hf Hf O O O Hf O O O O Hf Hf Hf Hf O Hf Hf O O O O O Hf Hf O O O Hf Hf Hf O O O O O O O Hf O O O O O O O Hf O O Hf Hf Hf O O Hf O O O O Hf O O O O O O Hf O O O O O O O O O Be O O O Be V O O O Be O O O O O V V Be V O Be Be V V", "tags": "100111011111110000011000110101110111101010111000010100011101000001110001222211122121211111112122112221212221222211121112211212122111221122112212111111111111111111111111111111111", "positions_angstrom": [[3.403, 10.491, 12.463], [4.524, 10.298, 5.848], [1.972, 4.996, 6.394], [3.259, 10.477, 9.812], [1.876, 5.159, 10.607], [3.381, 3.108, 12.143], [3.104, 3.962, 6.964], [1.775, 5.395, 12.214], [6.037, 8.917, 10.931], [0.765, 8.122, 10.549], [8.151, 6.084, 12.699], [0.532, 9.07, 11.873], [1.045, 0.011, 11.321], [7.54, 2.677, 10.198], [4.598, 0.019, 7.486], [3.506, 0.895, 5.185], [0.924, 6.164, 6.859], [7.426, 4.479, 6.241], [9.435, 8.549, 8.558], [9.469, 6.339, 10.372], [6.886, 10.117, 11.587], [1.912, 10.171, 6.789], [0.801, 6.593, 8.428], [9.848, 1.529, 6.192], [1.997, 4.375, 16.907], [6.875, 6.24, 11.701], [3.828, 8.836, 5.624], [8.79, 1.35, 12.112], [4.62, 3.964, 6.297], [4.307, 2.43, 13.226], [4.088, 6.444, 10.251], [10.319, 7.419, 9.448], [3.237, 8.404, 8.142], [2.524, 2.096, 11.215], [5.481, 6.123, 12.505], [2.852, 6.635, 12.581], [2.57, 0.493, 11.194], [7.57, 10.186, 7.441], [9.242, 3.93, 11.72], [2.565, 8.672, 6.668], [9.402, 9.279, 12.041], [9.697, 3.078, 6.599], [8.076, 2.767, 11.76], [4.73, 8.474, 11.807], [4.26, 6.928, 11.798], [2.15, 1.126, 6.068], [9.974, 0.565, 7.505], [9.91, 5.659, 6.475], [6.497, 2.114, 6.828], [3.378, 4.99, 9.964], [7.138, 0.727, 6.258], [8.488, 10.449, 11.39], [8.919, 4.444, 6.947], [8.658, 4.427, 8.565], [4.135, 9.626, 8.771], [7.341, 4.084, 9.445], [5.531, 9.193, 9.441], [9.441, 5.532, 11.801], [6.092, 4.233, 8.443], [1.279, 8.582, 13.173], [2.488, 2.455, 6.964], [8.942, 10.105, 8.323], [6.124, 3.7, 6.9], [1.508, 7.546, 6.185], [8.492, 1.073, 5.413], [7.0, 5.131, 10.587], [8.727, 0.148, 9.809], [7.008, 7.64, 10.918], [3.309, 4.565, 8.429], [6.03, 0.002, 5.312], [0.724, 1.404, 5.335], [4.155, 3.991, 10.985], [3.592, 2.767, 22.997], [5.342, 3.884, 23.279], [0.095, 5.294, 22.797], [5.335, 5.254, 24.748], [10.234, 7.253, 19.968], [6.954, 0.573, 20.738], [6.858, 5.522, 20.696], [7.094, 1.301, 24.388], [7.092, 0.044, 22.806], [8.868, 4.468, 21.115], [1.841, 0.004, 24.76], [4.147, 10.273, 14.233], [7.089, 8.018, 22.989], [5.09, 1.418, 20.763], [2.056, 9.136, 20.97], [7.727, 4.732, 15.322], [1.449, 8.203, 19.247], [3.451, 0.193, 20.7], [0.289, 5.395, 20.559], [0.482, 3.209, 17.441], [3.58, 5.294, 22.797], [8.552, 3.23, 19.405], [8.845, 3.882, 23.282], [8.838, 5.257, 24.749], [2.589, 0.42, 15.282], [5.38, 4.176, 21.241], [8.847, 0.005, 24.758], [5.342, 0.005, 24.762], [5.339, 9.135, 23.289], [3.659, 5.059, 20.557], [3.589, 0.043, 22.805], [0.348, 2.226, 19.432], [0.094, 2.767, 22.999], [3.585, 6.546, 24.382], [1.842, 3.885, 23.285], [10.422, 0.585, 20.745], [0.094, 0.045, 22.801], [0.088, 8.019, 22.992], [5.346, 2.447, 24.808], [1.834, 7.698, 24.812], [10.284, 4.582, 18.853], [2.133, 6.388, 20.145], [3.109, 1.853, 19.447], [3.593, 1.298, 24.388], [7.307, 4.704, 19.046], [7.393, 7.371, 20.142], [5.772, 7.694, 17.576], [1.845, 2.447, 24.815], [5.34, 7.695, 24.81], [2.323, 4.08, 12.942], [6.747, 2.175, 19.312], [7.087, 6.548, 24.378], [8.7, 1.669, 20.82], [7.085, 5.293, 22.793], [5.602, 8.32, 19.489], [8.84, 9.135, 23.285], [0.094, 1.296, 24.389], [4.914, 9.618, 16.226], [1.725, 6.548, 14.939], [8.779, 8.604, 19.387], [7.096, 2.768, 22.994], [8.835, 7.697, 24.809], [10.274, 3.615, 15.495], [1.863, 3.953, 21.001], [1.838, 9.135, 23.285], [3.587, 8.018, 22.998], [4.322, 3.972, 18.903], [3.845, 6.499, 16.54], [1.839, 5.255, 24.759], [8.843, 2.448, 24.815], [8.813, 9.624, 21.181], [0.088, 6.549, 24.382], [2.029, 9.416, 17.564], [5.333, 9.42, 21.21], [4.145, 9.668, 18.926], [8.82, 8.394, 17.404], [4.982, 6.551, 20.271], [6.875, 3.019, 12.756], [1.301, 6.951, 17.601], [6.245, 7.078, 15.079], [8.876, 7.179, 15.02], [7.298, 0.613, 14.77], [0.295, 5.833, 12.62], [1.746, 1.245, 21.285], [8.136, 1.893, 15.023], [5.786, 2.156, 13.354], [4.872, 2.354, 19.056], [0.127, 9.43, 15.544], [4.848, 1.427, 17.646], [5.93, 0.771, 14.136], [2.322, 7.69, 13.895], [7.876, 9.742, 15.179], [7.067, 9.807, 19.182], [8.863, 2.899, 17.425], [0.753, 1.276, 16.973], [3.751, 8.289, 14.497], [2.175, 6.06, 16.457], [1.376, 10.36, 16.336], [7.636, 6.23, 14.865], [5.041, 7.758, 16.019], [0.022, 9.744, 19.238], [1.786, 2.43, 20.238], [4.561, 10.361, 17.544], [8.625, 3.343, 15.696], [9.036, 8.672, 15.736]]}, "structure_after_r2SCAN": {"cell_angstrom": [10.5, 10.5, 30.0], "elements": "O Si O O O Si Si Si Si O O Si O O O O Si O O O O O O Si O Si O O O O O Si O O O O Si O O Si O O Si O Si Si O O O Si Si Si Si O Si Si O Si O O O Si Si O O O O O O O O O O Hf O O O Hf Hf Hf O O O Hf O O O O Hf Hf Hf Hf O Hf Hf O O O O O Hf Hf O O O Hf Hf Hf O O O O O O O Hf O O O O O O O Hf O O Hf Hf Hf O O Hf O O O O Hf O O O O O O Hf O O O O O O O O O Be O O O Be V O O O Be O O O O O V V Be V O Be Be V V", "tags": "100111011111110000011000110101110111101010111000010100011101000001110001222211122121211111112122112221212221222211121112211212122111221122112212111111111111111111111111111111111", "positions_angstrom": [[3.44, 10.612, 12.442], [4.524, 10.298, 5.848], [1.972, 4.996, 6.394], [3.28, 10.52, 9.798], [1.973, 5.279, 10.637], [3.42, 3.207, 12.101], [3.104, 3.962, 6.964], [1.884, 5.541, 12.242], [6.064, 9.007, 10.935], [0.778, 8.235, 10.513], [8.265, 6.188, 12.669], [0.538, 9.215, 11.808], [1.059, 0.15, 11.258], [7.543, 2.776, 10.247], [4.598, 0.019, 7.486], [3.506, 0.895, 5.185], [0.924, 6.164, 6.859], [7.426, 4.479, 6.241], [9.435, 8.549, 8.558], [9.55, 6.386, 10.373], [6.873, 10.25, 11.563], [1.912, 10.171, 6.789], [0.801, 6.593, 8.428], [9.848, 1.529, 6.192], [2.096, 4.955, 17.004], [6.976, 6.343, 11.7], [3.828, 8.836, 5.624], [8.749, 1.458, 12.152], [4.62, 3.964, 6.297], [4.357, 2.497, 13.189], [4.18, 6.5, 10.249], [10.356, 7.464, 9.435], [3.237, 8.404, 8.142], [2.562, 2.193, 11.193], [5.58, 6.232, 12.515], [2.956, 6.77, 12.627], [2.602, 0.582, 11.16], [7.57, 10.186, 7.441], [9.35, 4.014, 11.722], [2.565, 8.672, 6.668], [9.419, 9.419, 12.029], [9.697, 3.078, 6.599], [8.133, 2.916, 11.773], [4.764, 8.561, 11.809], [4.346, 7.009, 11.794], [2.15, 1.126, 6.068], [9.974, 0.565, 7.505], [9.91, 5.659, 6.475], [6.497, 2.114, 6.828], [3.446, 5.062, 9.943], [7.138, 0.727, 6.258], [8.477, 10.566, 11.379], [8.919, 4.444, 6.947], [8.658, 4.427, 8.565], [4.135, 9.626, 8.771], [7.339, 4.157, 9.448], [5.535, 9.201, 9.439], [9.546, 5.618, 11.808], [6.092, 4.233, 8.443], [1.312, 8.761, 13.1], [2.488, 2.455, 6.964], [8.942, 10.105, 8.323], [6.124, 3.7, 6.9], [1.508, 7.546, 6.185], [8.492, 1.073, 5.413], [7.042, 5.274, 10.535], [8.742, 0.207, 9.798], [7.087, 7.772, 10.964], [3.309, 4.565, 8.429], [6.03, 0.002, 5.312], [0.724, 1.404, 5.335], [4.232, 4.052, 10.958], [3.666, 3.566, 23.013], [5.416, 4.682, 23.294], [0.17, 6.092, 22.813], [5.41, 6.053, 24.763], [10.332, 7.994, 19.922], [7.04, 1.32, 20.729], [6.933, 6.304, 20.717], [7.169, 2.099, 24.404], [7.167, 0.842, 22.822], [8.935, 5.249, 21.138], [1.915, 0.803, 24.776], [4.212, 10.86, 14.212], [7.164, 8.816, 23.005], [5.17, 2.196, 20.764], [2.105, 9.934, 20.995], [7.653, 5.333, 15.459], [1.561, 8.965, 19.269], [3.532, 0.974, 20.717], [0.364, 6.154, 20.557], [0.528, 3.843, 17.459], [3.655, 6.093, 22.813], [8.603, 3.998, 19.435], [8.92, 4.681, 23.297], [8.913, 6.056, 24.764], [2.63, 1.08, 15.215], [5.454, 4.955, 21.263], [8.922, 0.803, 24.774], [5.417, 0.804, 24.777], [5.414, 9.934, 23.304], [3.739, 5.831, 20.572], [3.664, 0.842, 22.82], [0.474, 2.921, 19.417], [0.169, 3.566, 23.015], [3.66, 7.344, 24.398], [1.917, 4.683, 23.301], [10.52, 1.331, 20.746], [0.168, 0.844, 22.816], [0.163, 8.818, 23.008], [5.42, 3.246, 24.824], [1.909, 8.496, 24.828], [10.358, 5.278, 18.879], [2.204, 7.168, 20.24], [3.183, 2.608, 19.461], [3.668, 2.097, 24.404], [7.36, 5.46, 19.075], [7.476, 8.13, 20.126], [5.691, 8.4, 17.614], [1.919, 3.246, 24.831], [5.415, 8.494, 24.826], [2.434, 4.204, 12.946], [6.82, 2.911, 19.319], [7.162, 7.346, 24.393], [8.792, 2.424, 20.826], [7.159, 6.092, 22.809], [5.678, 9.079, 19.495], [8.915, 9.934, 23.3], [0.169, 2.095, 24.404], [4.87, 10.273, 16.222], [1.804, 7.017, 15.015], [8.871, 9.359, 19.377], [7.171, 3.567, 23.01], [8.91, 8.496, 24.825], [10.268, 4.333, 15.552], [1.939, 4.71, 21.002], [1.913, 9.934, 23.301], [3.662, 8.817, 23.014], [4.418, 4.725, 18.917], [4.061, 6.922, 16.397], [1.913, 6.054, 24.775], [8.918, 3.247, 24.831], [8.887, 10.383, 21.186], [0.163, 7.348, 24.398], [2.102, 10.212, 17.58], [5.425, 10.207, 21.219], [4.191, 10.41, 18.957], [8.989, 8.982, 17.412], [5.055, 7.324, 20.31], [6.954, 3.321, 12.755], [1.689, 7.651, 17.675], [6.339, 7.772, 15.111], [8.948, 7.695, 15.033], [7.478, 1.152, 14.78], [0.392, 5.931, 12.642], [1.828, 2.028, 21.325], [8.182, 2.505, 15.096], [5.884, 2.456, 13.331], [4.949, 3.097, 19.045], [0.322, 9.914, 15.501], [4.894, 2.131, 17.655], [6.106, 1.145, 14.149], [2.402, 8.081, 13.908], [8.111, 10.32, 15.208], [7.157, 10.553, 19.161], [8.9, 3.558, 17.484], [0.683, 1.926, 16.861], [3.775, 8.823, 14.561], [2.368, 6.608, 16.512], [1.427, 11.03, 16.281], [7.646, 6.834, 15.047], [5.052, 8.378, 15.993], [0.102, 10.49, 19.238], [1.878, 3.189, 20.262], [4.569, 11.059, 17.532], [8.634, 3.978, 15.761], [9.214, 9.193, 15.735]]}, "run_times": ["melt and quench of 2 cells with the learned potential PET-MAD, 64 runs (177 atoms): 2,160 to 5,797 s each on 4 vCPUs (AMD EPYC, Intel Xeon).", "r²SCAN relaxation, 128 runs (177 atoms): 133 to 955 s each on 16 vCPUs (AMD EPYC, Intel Xeon).", "HSE06 single point, 4 runs (177 atoms): 702 to 1,275 s each on 16 vCPUs (AMD EPYC, Intel Xeon)."]}